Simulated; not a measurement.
{"property": "formation energy and charge levels of a defect in a 2D semiconductor or insulator", "host": "monolayer SnS₂ (1T)", "formula": "SnS2", "defect": "Ge on a site of Sn beside O on a site of S", "symbol": "Ge_Sn–O_S", "series": ["Atoms on a site of Sn, beside O on a site of S, in monolayer SnS₂, with what is put in changing", "Monolayers with Ge on the site of a cation beside O on the site of an anion, with the host changing"], "method": "Plane-wave PAW DFT in our DFT code, on a free-standing monolayer that repeats only in its plane, with no symmetry and no vibrations. r²SCAN+rVV10 made 71 rough relaxations in a cell of 36 sites at one k-point, from different sites, remade bonds, random moves and net spins, and from the lowest neutral shapes among 120 relaxations in a learned potential. The search had no starts from the learned potential PET-MAD. In 3,051 other cases its starts gave a neutral form over 0.1 eV (4% of a typical gap) below the other first starts' in 1.0%, and such a form of another defect in 2.4%. That test covered only neutral states. r²SCAN+rVV10 relaxed the lowest few at each charge in the main cell of 108 sites at Γ, and HSE06, which has no dispersion here, relaxed the lowest few of those, and each charge's shape at the next. r²SCAN+rVV10 also tried HSE06's lowest. rev-vdW-DF2 relaxed only r²SCAN+rVV10's lowest, or failing that HSE06's. Each of these three functionals has its own lattice, which is held. Forces were brought under 0.025 eV/Å. The charges from −2 to +2 were tried. The screened hybrid is a single point on HSE06's structure. It is r²SCAN with a share of exact exchange that follows the sheet's calculated screening, from 13% at short range to 100% at long range. Spin–orbit coupling is only in the values that name it, which are single points with any moment along the normal. Each listed charge's lowest state in the main cell was tested by our DFT code's search for lower electronic states. A charged cell is corrected to a lone defect by our own form of the dielectric-slab correction (after Komsa and others, Phys. Rev. X 4, 031044), with r²SCAN+rVV10's static polarisabilities and the far atoms' potentials.", "lab_check_and_known_error": "This kind missed its lab check for levels, sites and ionisation energies, and passed it for the type of doping. The levels were measured by tunnelling in Mo and W dichalcogenides on substrates, while these sheets are free, and are themselves uncertain by 0.1 to 0.35 eV. With spin–orbit shifts added, HSE06's one-electron levels missed 21 measured depths by 0.30 eV on average (14% of the gap, against a mark of 10%), mostly by being shallower, and ordered 87% of clearly different pairs rightly. Its charge transition levels missed 12 by 0.29 eV (15%), the screened hybrid's by 0.27 (14%), and both ordered only 55% rightly. HSE06 had the measured type of doping in 24 of 26 cases, and the site, shape or spin in 10 of 14, some of them measured on thicker crystals, and two hosts' ionisation energies missed by 3% on average. Before doubtful measurements were set aside those were 25 of 29, 10 of 15 and, for three hosts, 6%. No formation energy was checked against a measurement. In r²SCAN+rVV10, and mostly in Mo and W dichalcogenides, a cell about twice as large moved formation energies and levels by 0.02 eV on average (under 1% of the mean energy or gap), though a shallow carrier's can move by 0.2. In that functional VASP repeated 49 formation energies to 0.02 eV on average (0.7% of their mean size), and 99 levels to under 0.01 eV (0.3% of the gap). In 59 cases from across this kind, a search with three times the starts found an HSE06 state that was over 0.1 eV lower (4% of a typical gap) at 10 of 195 charges, by up to 0.85 eV, though at none in a Mo or W dichalcogenide.", "definitions": "A defect counts as named while its guests stay near their sites and no other atom leaves its own by most of a bond. Other defects of the same atoms, such as swaps, weren't searched in full. Charge transition levels are thermodynamic, between the lowest shapes and spins found at each charge, and include the weakly screened energy of charging a sheet in vacuum. Of the band gaps, only the screened hybrid's and G₀W₀'s have that energy too, so a level just beyond another method's edge (a negative depth) can be inside a free sheet's gap. The screened hybrid's depths can be a few tenths of an eV too large, as its gap is mostly wider than G₀W₀'s and lacks spin–orbit coupling. A substrate or a dielectric would narrow the gap, and make donors and acceptors shallower. A carrier spreads over the cell if its mean weight on the outer half of the atoms is over 60% of that on all. A charge that is only such a carrier isn't counted, and a method that doesn't hold a charge has no value for its levels. A defect that is positive at mid-gap acts as a donor, and one that is negative as an acceptor, while a neutral one may still be a deep trap. There two charges are given where a level lies within 0.1 eV, and a neutral defect's spread carrier counts as given up. The screening length is 2π times the in-plane polarisability. One-electron levels are Kohn–Sham eigenvalues above that method's valence band, aligned by the far atoms with no charge correction. They're among the ten bands on either side of the last filled one, less those that spread over the cell. Without spin or spin–orbit coupling each holds two electrons. HSE06's solid reservoirs have r²SCAN+rVV10's cells, which are scaled to its own minimum unless they hold layers, chains or molecules. In a limit that is rich in one of the host's elements, the monolayer sets the other's, and no further compound is considered. A method in which the monolayer is unstable against its elements has no such limits. Heights count from the bent sheet, and nearest atoms are in Å from the defect's middle, with z along the normal. Moments are Hirshfeld's. A small v is a vacancy.", "notes": ["Ge_Sn–O_S(+2) fits the model of its charge poorly, so its correction is less sure."], "host_values": {"lattice_constants_Å": {"HSE06": [3.66], "r²SCAN+rVV10": [3.655], "rev-vdW-DF2": [3.683]}, "bonds_in_HSE06_Å": {"Sn–S": [2.56]}, "band_gap_eV": {"HSE06": 2.52, "screened hybrid": 3.58, "r²SCAN+rVV10": 1.95, "rev-vdW-DF2": 1.48, "r²SCAN+rVV10 with spin–orbit coupling": 1.96, "G₀W₀ from r²SCAN, on HSE06's structure": 3.38}, "valence_band_from_the_vacuum_eV": {"HSE06": -7.44, "screened hybrid": -8.03, "r²SCAN+rVV10": -7.11, "rev-vdW-DF2": -6.95, "r²SCAN+rVV10 with spin–orbit coupling": -7.11}, "static_screening_length_in_r²SCAN+rVV10_Å": 46.2, "carriers_trapped_by_the_perfect_sheet": {"about": "In the same cells and methods, the sheet with no defect was searched for a pair of holes or of electrons that traps itself, from joined atoms and broken bonds, and in HSE06 for a single carrier, from a few distortions. A positive depth means that they are lower trapped than in the band, and a negative one that the state is metastable. No barrier to trapping was calculated, and none of this was checked against a measurement.", "states": [{"carriers": "two holes", "structure_in_HSE06": "Of the host's atoms, these have drawn together: S–S from 3.66 to 2.11 Å. Of the host's atoms, these have drawn apart: S–Sn from 2.56 to 3.73 Å and S–Sn from 2.56 to 3.74 Å. The sheet bends by 0.2 Å across the cell.", "transition": "(+2/0)", "above_the_valence_band_eV": {"HSE06": 0.08, "screened hybrid": 0.51, "r²SCAN+rVV10": -0.37}}]}, "formation_energy_eV_per_formula_unit": {"HSE06": -1.36, "r²SCAN+rVV10": -1.38, "rev-vdW-DF2": -1.11}}, "formation_energy_when_neutral_eV": {"from diamond-structure Ge, O₂ gas, α-Sn and α-S": {"HSE06": -0.35, "r²SCAN+rVV10": -0.5, "rev-vdW-DF2": -0.69}, "on the two limits": "They are lower bounds, since a guest's own compounds with the host's elements may form first, which can raise them by several eV.", "Sn-rich, with Ge from diamond-structure Ge and O from O₂ gas": {"HSE06": -1.03, "r²SCAN+rVV10": -1.19, "rev-vdW-DF2": -1.24}, "S-rich, with Ge from diamond-structure Ge and O from O₂ gas": {"HSE06": -1.71, "r²SCAN+rVV10": -1.88, "rev-vdW-DF2": -1.79}}, "energy_to_part_it_into_its_two_neutral_defects_eV": {"HSE06": -0.09, "r²SCAN+rVV10": -0.1, "rev-vdW-DF2": -0.09}, "charge_with_the_Fermi_level_at_mid_gap": {"HSE06": "0", "screened hybrid": "0", "r²SCAN+rVV10": "0", "rev-vdW-DF2": "0"}, "charges_stable_within_the_gap": {"HSE06": [2, 0], "screened hybrid": [2, 0, -1]}, "charge_transition_levels": [{"transition": "(+2/+1)", "from_the_vacuum_eV": {"HSE06": -6.56, "screened hybrid": -6.8, "r²SCAN+rVV10": -6.94, "rev-vdW-DF2": -6.87, "r²SCAN+rVV10 with spin–orbit coupling": -6.93}, "above_the_valence_band_eV": {"HSE06": 0.89, "screened hybrid": 1.23, "r²SCAN+rVV10": 0.18, "rev-vdW-DF2": 0.08, "r²SCAN+rVV10 with spin–orbit coupling": 0.18}, "below_the_conduction_band_eV": {"HSE06": 1.64, "screened hybrid": 2.35, "r²SCAN+rVV10": 1.78, "rev-vdW-DF2": 1.41, "r²SCAN+rVV10 with spin–orbit coupling": 1.78}, "notes_on_the_results": {"caution": ["In HSE06 the charge +1 is never the lowest (negative U)."]}}, {"transition": "(+1/0)", "from_the_vacuum_eV": {"HSE06": -7.38, "screened hybrid": -7.44, "r²SCAN+rVV10": -7.35, "rev-vdW-DF2": -7.24, "r²SCAN+rVV10 with spin–orbit coupling": -7.35}, "above_the_valence_band_eV": {"HSE06": 0.06, "screened hybrid": 0.58, "r²SCAN+rVV10": -0.24, "rev-vdW-DF2": -0.3, "r²SCAN+rVV10 with spin–orbit coupling": -0.24}, "below_the_conduction_band_eV": {"HSE06": 2.46, "screened hybrid": 3.0, "r²SCAN+rVV10": 2.19, "rev-vdW-DF2": 1.78, "r²SCAN+rVV10 with spin–orbit coupling": 2.19}, "notes_on_the_results": {"caution": ["In HSE06 and the screened hybrid the perfect sheet's own level for trapped holes is deeper than this one or within 0.2 eV of it, so in this step the defect holds them little better, if at all. In HSE06 the charge +1 is never the lowest (negative U)."]}}, {"transition": "(0/-1)", "from_the_vacuum_eV": {"HSE06": -4.7, "screened hybrid": -4.76}, "above_the_valence_band_eV": {"HSE06": 2.75, "screened hybrid": 3.27}, "below_the_conduction_band_eV": {"HSE06": -0.22, "screened hybrid": 0.32}}, {"transition": "(-1/-2)", "caution": "Some of these results are doubtful; see the notes after them.", "from_the_vacuum_eV": {"HSE06": -4.41, "screened hybrid": -4.42}, "above_the_valence_band_eV": {"HSE06": 3.03, "screened hybrid": 3.6}, "below_the_conduction_band_eV": {"HSE06": -0.51, "screened hybrid": -0.02}, "notes_on_the_results": {"caution": ["At the charge -2 the carrier is lower when spread over the cell in r²SCAN+rVV10, where a higher state that holds it is counted."]}}, {"transition": "(+2/0)", "from_the_vacuum_eV": {"HSE06": -6.97, "screened hybrid": -7.12, "r²SCAN+rVV10": -7.14, "rev-vdW-DF2": -7.05, "r²SCAN+rVV10 with spin–orbit coupling": -7.14}, "above_the_valence_band_eV": {"HSE06": 0.47, "screened hybrid": 0.91, "r²SCAN+rVV10": -0.03, "rev-vdW-DF2": -0.11, "r²SCAN+rVV10 with spin–orbit coupling": -0.03}, "below_the_conduction_band_eV": {"HSE06": 2.05, "screened hybrid": 2.68, "r²SCAN+rVV10": 1.98, "rev-vdW-DF2": 1.59, "r²SCAN+rVV10 with spin–orbit coupling": 1.98}}], "agreement_of_the_methods": "HSE06, r²SCAN+rVV10 and rev-vdW-DF2 agree on the sign of the formation energy from the elements, and span 0.34 eV, or 49% of the largest. HSE06, screened hybrid, r²SCAN+rVV10 and rev-vdW-DF2 agree on its charge at mid-gap. From the vacuum, the 4 functionals' (+2/+1) levels span 0.38 eV, or 15% of HSE06's gap. From the vacuum, the 4 functionals' (+1/0) levels span 0.20 eV, or 8% of HSE06's gap. From the vacuum, the 2 functionals' (0/-1) levels span 0.06 eV, or 2% of HSE06's gap. From the vacuum, the 2 functionals' (-1/-2) levels span 0.01 eV, or 0% of HSE06's gap. From the vacuum, the 4 functionals' (+2/0) levels span 0.17 eV, or 7% of HSE06's gap.", "states": [{"charge": 2, "method": "HSE06", "net_spin_μB": 0, "structure": "One S lies 0.19 Å outwards and 1.12 Å sideways from a site of S, with 1 S at 2.07 Å and 2 Sn at 2.57 and 2.70 Å. One Ge lies 0.25 Å along the normal and 0.69 Å sideways from a site of Sn, with 1 O at 1.81 Å and 3 S at 2.21 and 2.24 (×2) Å. From it, that site's other neighbours are 1 S at 3.46 Å. One O lies 0.78 Å inwards and 0.19 Å sideways from a site of S, with 1 Ge at 1.81 Å and 2 Sn at 2.19 and 2.23 Å. Of the host's atoms, these have drawn apart: S–Sn from 2.56 to 3.15 Å and S–Sn from 2.56 to 3.53 Å. The sheet bends by 0.4 Å across the cell. The Ge and the O are 1.81 Å apart.", "Bader_charges_e": ["S -0.42", "Ge +1.69", "O -1.27"], "one_electron_levels_in_the_gap_eV": {"HSE06": ["0.06: filled, 93% on S, 7% on Sn"], "r²SCAN+rVV10 with spin–orbit coupling": ["0.08 (×2): filled"]}, "charge_correction_eV": 2.33, "nearest_atoms": ["S 0.50 -3.01 -1.63", "Ge -0.29 0.73 -0.35", "O -0.20 2.29 0.56", "S -1.40 -0.79 0.87", "S 1.30 -4.91 -1.79", "Sn -1.89 3.40 -0.28", "S 1.66 0.90 -1.36", "Sn 1.69 3.25 -0.13", "S -1.88 1.26 -1.85", "Sn -1.82 -3.25 -0.27", "Sn 1.83 -2.90 0.57", "S 1.84 -0.89 1.85", "S -0.02 4.39 -1.65", "S 3.62 -2.07 -1.07", "S -0.15 -4.20 1.45", "Sn -3.65 0.10 -0.32", "S -3.57 2.17 1.17", "S -2.04 -5.35 -1.60", "S 3.41 2.28 1.51", "S -3.57 -2.06 -1.65", "S 1.67 5.29 1.37", "S -1.87 5.33 1.30", "Sn -0.13 -6.28 -0.14", "Sn 3.64 0.02 0.42"], "next_states_found": [{"higher_by_eV": {"HSE06": 0.01}, "net_spin_μB": 0, "structure": "One S lies 0.25 Å outwards and 1.05 Å sideways from a site of S, with 1 S at 2.07 Å and 2 Sn at 2.57 and 2.70 Å. One Ge lies 0.07 Å along the normal and 0.68 Å sideways from a site of Sn, with 1 O at 1.83 Å and 3 S at 2.23 Å. From it, that site's other neighbours are 1 S at 3.26 Å. One O lies 0.72 Å inwards and 0.20 Å sideways from a site of S, with 1 Ge at 1.83 Å and 2 Sn at 2.18 and 2.22 Å. Of the host's atoms, these have drawn apart: S–Sn from 2.56 to 3.13 Å and S–Sn from 2.56 to 3.55 Å. The sheet bends by 0.3 Å across the cell. The Ge and the O are 1.83 Å apart."}, {"higher_by_eV": {"HSE06": 0.14}, "net_spin_μB": 0, "structure": "One S lies 0.31 Å outwards and 0.99 Å sideways from a site of S, with 1 S at 2.10 Å and 2 Sn at 2.61 and 2.67 Å. From it, that site's other neighbours are 1 Sn at 3.86 Å. One Ge lies 0.34 Å sideways from a site of Sn, with 1 O at 1.91 Å and 5 S at 2.35, 2.39, 2.47, 2.49 and 2.57 Å. One O lies 0.72 Å inwards and 0.19 Å sideways from a site of S, with 1 Ge at 1.91 Å and 2 Sn at 2.15 Å. Of the host's atoms, these have drawn apart: S–Sn from 2.56 to 3.67 Å. The sheet bends by 0.2 Å across the cell. The Ge and the O are 1.91 Å apart."}]}, {"charge": 1, "method": "HSE06", "net_spin_μB": 1, "structure": "One Ge lies 0.15 Å along the normal and 0.43 Å sideways from a site of Sn, with 1 O at 1.83 Å and 4 S at 2.37 (×2) and 2.41 (×2) Å. From it, that site's other neighbours are 1 S at 3.40 Å. One O lies 0.61 Å inwards from a site of S, with 1 Ge at 1.83 Å and 2 Sn at 2.24 Å. Around a taken site of Sn, S–S has closed from 3.66 to 3.22 Å. The two sites are 2.56 Å apart. The Ge and the O are 1.82 Å apart.", "largest_moments_μB": ["S 0.73", "S 0.05"], "Bader_charges_e": ["Ge +1.70", "O -1.27"], "one_electron_levels_in_the_gap_eV": {"HSE06": ["1.00: down, empty, 93% on S, 5% on Sn"], "r²SCAN+rVV10 with spin–orbit coupling": ["0.33: empty"]}, "charge_correction_eV": 0.58, "nearest_atoms": ["Ge 0.00 -0.84 0.04", "O 0.00 0.84 0.74", "S -1.61 -2.18 1.22", "S 1.61 -2.18 1.23", "Sn 1.77 1.89 -0.12", "Sn -1.77 1.89 -0.13", "S 1.69 -0.28 -1.53", "S -1.69 -0.28 -1.53", "S 0.00 -3.72 -1.78", "S 0.00 2.99 -1.55", "S -3.53 0.83 1.35", "S 3.53 0.83 1.36", "S -1.78 3.93 1.40", "S 1.78 3.93 1.40", "Sn -3.61 -1.26 -0.10", "Sn 3.61 -1.26 -0.09", "Sn 1.82 -4.44 -0.09", "Sn -1.82 -4.45 -0.10"], "next_states_found": [{"higher_by_eV": {"HSE06": 0.04}, "net_spin_μB": 1, "structure": "One Ge lies 0.32 Å along the normal and 0.46 Å sideways from a site of Sn, with 1 O at 1.92 Å and 4 S at 2.25, 2.28, 2.30 and 2.64 Å. From it, that site's other neighbours are 1 S at 3.52 Å. One O lies 0.86 Å inwards and 0.16 Å sideways from a site of S, with 1 Ge at 1.92 Å and 2 Sn at 2.15 and 2.20 Å. The two sites are 2.57 Å apart. The sheet bends by 0.2 Å across the cell. The Ge and the O are 1.92 Å apart."}, {"higher_by_eV": {"HSE06": 0.22}, "net_spin_μB": 1, "structure": "One Ge lies 0.19 Å along the normal and 0.20 Å sideways from a site of Sn, with 1 O at 1.95 Å and 5 S at 2.38 (×2), 2.41, 2.47 and 2.53 Å. One O lies 0.83 Å inwards and 0.13 Å sideways from a site of S, with 1 Ge at 1.95 Å and 2 Sn at 2.17 Å. Around a taken site of Sn, S–S has closed from 3.66 to 2.92 Å. The two sites are 2.56 Å apart. The sheet bends by 0.2 Å across the cell. The Ge and the O are 1.94 Å apart."}]}, {"charge": 0, "method": "HSE06", "net_spin_μB": 0, "structure": "One Ge lies 0.07 Å along the normal and 0.17 Å sideways from a site of Sn, with 1 O at 1.95 Å and 5 S at 2.42 (×2), 2.45 (×2) and 2.53 Å. One O lies 0.76 Å inwards and 0.14 Å sideways from a site of S, with 1 Ge at 1.95 Å and 2 Sn at 2.19 Å. The two sites are 2.56 Å apart. The Ge and the O are 1.95 Å apart.", "Bader_charges_e": ["Ge +1.69", "O -1.26"], "one_electron_levels_in_the_gap_eV": {"HSE06": [], "r²SCAN+rVV10 with spin–orbit coupling": []}, "nearest_atoms": ["Ge 0.00 -0.90 -0.18", "O 0.00 0.90 0.57", "Sn -1.74 2.00 -0.18", "Sn 1.74 1.99 -0.18", "S 1.67 -1.94 1.28", "S -1.67 -1.94 1.28", "S -1.77 -0.09 -1.61", "S 1.77 -0.10 -1.61", "S 0.00 -3.06 -1.51", "S 0.00 3.17 -1.60", "S 1.77 4.08 1.35", "S -1.77 4.08 1.35", "S 3.55 1.03 1.34", "S -3.55 1.03 1.34", "Sn 1.78 -4.16 -0.07", "Sn -1.78 -4.16 -0.07", "Sn 3.62 -1.07 -0.09", "Sn -3.62 -1.07 -0.10"]}, {"charge": -1, "method": "HSE06", "net_spin_μB": 1, "structure": "One Ge lies 0.08 Å along the normal and 0.22 Å sideways from a site of Sn, with 1 O at 2.04 Å and 4 S at 2.48 (×2) and 2.64 (×2) Å. From it, that site's other neighbours are 1 S at 2.71 Å. One O lies 0.75 Å inwards from a site of S, with 1 Ge at 2.04 Å and 2 Sn at 2.13 Å. The two sites are 2.56 Å apart. The Ge and the O are 2.05 Å apart.", "largest_moments_μB": ["Ge 0.21", "S 0.12", "S 0.12", "S 0.10", "S 0.10", "S 0.08"], "Bader_charges_e": ["Ge +1.36", "O -1.26"], "one_electron_levels_in_the_gap_eV": {"HSE06": ["1.91: up, filled, 64% on S, 21% on Ge, 10% on Sn", "0.13: down, filled, 91% on S, 6% on Sn", "0.17: down, filled, 92% on S, 5% on Sn"]}, "charge_correction_eV": 0.61, "nearest_atoms": ["Ge 0.00 -0.95 -0.17", "O 0.00 0.95 0.59", "Sn -1.73 1.93 -0.18", "Sn 1.73 1.93 -0.18", "S 1.79 -2.14 1.36", "S -1.79 -2.14 1.36", "S 1.84 -0.13 -1.61", "S -1.84 -0.13 -1.61", "S 0.00 -3.29 -1.53", "S 0.00 3.12 -1.64", "S 3.54 0.96 1.35", "S -3.54 0.96 1.35", "S -1.77 4.02 1.33", "S 1.77 4.02 1.33", "Sn 1.77 -4.25 -0.05", "Sn -1.77 -4.25 -0.05", "Sn 3.59 -1.17 -0.07", "Sn -3.59 -1.17 -0.07"]}, {"charge": -2, "method": "HSE06", "net_spin_μB": 0, "structure": "One Ge lies 0.10 Å sideways from a site of Sn, with 3 S at 2.60 (×2) and 2.63 Å. From it, that site's other neighbours are 2 S at 2.84 Å. One O lies 0.62 Å inwards and 0.33 Å sideways from a site of S, with 2 Sn at 2.03 Å. The two sites are 2.56 Å apart. The sheet bends by 0.1 Å across the cell. The Ge and the O are 2.48 Å apart.", "Bader_charges_e": ["Ge +1.04", "O -1.25"], "one_electron_levels_in_the_gap_eV": {"HSE06": ["0.11: filled, 93% on S, 7% on Sn", "0.14 (×2): filled, 92% on S, 8% on Sn", "0.31: filled, 93% on S, 5% on Sn", "1.53: filled, 67% on S, 21% on Ge, 7% on Sn, 5% on O"], "r²SCAN+rVV10 with spin–orbit coupling": ["0.13 (×2): filled", "0.28 (×2): filled", "1.56 (×2): filled"]}, "charge_correction_eV": 2.41, "nearest_atoms": ["Ge 0.00 -1.18 0.03", "O 0.00 1.18 0.79", "Sn -1.69 1.86 -0.11", "Sn 1.69 1.86 -0.11", "S 0.00 -3.41 -1.35", "S 1.88 -0.23 -1.50", "S -1.88 -0.23 -1.50", "S 2.01 -2.42 1.60", "S -2.01 -2.42 1.60", "S 0.00 3.05 -1.67", "S -1.78 4.00 1.33", "S 1.78 4.00 1.33", "S 3.55 0.89 1.43", "S -3.55 0.89 1.43", "Sn 3.57 -1.28 0.04", "Sn -3.57 -1.28 0.04", "Sn 1.80 -4.38 0.10", "Sn -1.80 -4.38 0.10"]}], "lowest_neutral_shapes_of_the_search": [{"method": "r²SCAN+rVV10, roughly, in the small cell", "above_the_lowest_eV": 0.0, "net_spin_μB": 0, "structure": "One Ge lies 0.06 Å along the normal and 0.16 Å sideways from a site of Sn, with 1 O at 1.97 Å and 5 S at 2.42 (×2), 2.47 (×2) and 2.54 Å. One O lies 0.75 Å inwards and 0.14 Å sideways from a site of S, with 1 Ge at 1.97 Å and 2 Sn at 2.19 Å. The two sites are 2.57 Å apart. The Ge and the O are 1.96 Å apart."}, {"method": "r²SCAN+rVV10, roughly, in the small cell", "above_the_lowest_eV": 2.1, "net_spin_μB": 0, "structure": "One Ge lies 0.24 Å along the normal and 0.72 Å sideways from a site of Sn, with 1 O at 1.90 Å and 4 S at 2.34, 2.42, 2.53 and 2.61 Å. From it, that site's other neighbours are 1 S at 3.17 Å. One O lies 0.81 Å inwards and 0.31 Å sideways from a site of S, with 1 Ge at 1.90 Å and 2 Sn at 2.13 and 2.15 Å. The two sites are 2.57 Å apart. Of the host's atoms, these have drawn together: S–S from 3.61 to 2.09 Å. The sheet bends by 0.2 Å across the cell. The Ge and the O are 1.89 Å apart."}], "run_times": ["r²SCAN+rVV10 single point in our DFT code (36 atoms): 12 s on 4 vCPUs (AMD EPYC).", "r²SCAN+rVV10 rough relaxations of the search, up to eight in turn, in our DFT code, 16 runs (36 atoms): 27 to 873 s each on 4 vCPUs (AMD EPYC 9755).", "relaxations with a learned potential, and not DFT (36 atoms): 11 s on one shared H100.", "r²SCAN+rVV10 single point in our DFT code, 6 runs (108 atoms): 35 to 191 s each on 16 vCPUs (AMD EPYC, AMD EPYC 9755).", "r²SCAN+rVV10 relaxation in our DFT code, 11 runs (108 atoms): 175 to 647 s each on 16 vCPUs (AMD EPYC 9755, Intel Xeon 6975P-C).", "HSE06 single point in our DFT code (108 atoms): 15 s on one H200.", "HSE06 relaxation in our DFT code, 17 runs (108 atoms): 14 to 47 s each on one H100.", "HSE06 search for a lower electronic state in our DFT code, 7 runs (108 atoms): 40 to 47 s each on one H100.", "r²SCAN+rVV10 search for a lower electronic state in our DFT code, 6 runs (108 atoms): 234 to 362 s each on 16 vCPUs (AMD EPYC 9755, Intel Xeon 6975P-C).", "screened hybrid single point in our DFT code (108 atoms): 28 s on one H200.", "screened hybrid single point with a search for a lower electronic state in our DFT code, 5 runs (108 atoms): 45 to 125 s each on one H100.", "rev-vdW-DF2 single point in our DFT code (108 atoms): 37 s on 16 vCPUs (AMD EPYC).", "rev-vdW-DF2 relaxation with a search for a lower electronic state in our DFT code, 5 runs (108 atoms): 181 to 534 s each on 16 vCPUs (AMD EPYC 9755, Intel Xeon Platinum 8488C).", "r²SCAN+rVV10 spin–orbit single point in our DFT code (108 atoms): 14 s on one H200.", "r²SCAN+rVV10 spin–orbit single point with a search for a lower electronic state in our DFT code, 4 runs (108 atoms): 13 to 35 s each on one H100."]}